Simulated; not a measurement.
{"formula": "MnP2O7", "space_group": "P-1", "property": "electric field gradients and quadrupole couplings", "method": {"name": "r²SCAN+U (U = 1.7 eV on Mn)", "program": "dft", "known_error": "In our tests on 74 crystals, none a known magnet or with a U, 83 quadrupole couplings lay typically 10% from the measured ones, but small ones can be far off, and in four salts with nearly degenerate d orbitals Fe's Mössbauer splittings were mostly 1.6 to 3 times too large."}, "notes": ["The gradients are for atoms at rest. Vzz is the tensor's principal value of largest size. A coupling is the size of eQVzz/h, for the isotope's tabulated quadrupole moment Q (Stone, IAEA, INDC(NDS)-0833, 2021). A site's number counts its element's sites in the structure's order.", "The gradients are those of the magnetic state, whose order, uneven filling of the orbitals or slight distortion can give a site a gradient or an asymmetry that the structure's symmetry forbids. Where it makes a site's atoms differ, the largest is given. An NQR line leaves out the hyperfine field of that order, which would split it.", "The remaining notes are on the crystal's structure and ground state.", "In our tests on oxides, the gap in r²SCAN with a U missed measured ones by 0.5 eV on average, and was about as often too wide as too narrow.", "r²SCAN+U can choose the wrong magnetic order, or give one to a crystal that really has none."], "caution": "The crystal's structure or ground state is in some doubt; see the notes after the results.", "structure": {"cell": {"a": 4.83, "b": 6.637, "c": 8.211, "alpha": 66.85, "beta": 89.54, "gamma": 89.42}, "sites": [["Mn", "2i", 0.2455, 0.2243, 0.238], ["P", "2i", 0.2514, 0.1036, 0.6584], ["P", "2i", 0.2664, 0.4424, 0.8239], ["O", "2i", 0.0535, 0.9565, 0.3123], ["O", "2i", 0.0786, 0.6377, 0.7296], ["O", "2i", 0.1527, 0.2823, 1.0002], ["O", "2i", 0.2798, 0.3206, 0.6929], ["O", "2i", 0.35, 0.1753, 0.4688], ["O", "2i", 0.4362, 0.4918, 0.1631], ["O", "2i", 0.4385, 0.9295, 0.7888]], "relaxed_in": "r²SCAN+U (U = 1.7 eV on Mn)", "starting_structure": "a calculated one from the Materials Project"}, "values": {"sites": {"Mn": {"Vzz_1e21_V_per_m2": -0.67, "asymmetry": 0.12, "Vzz_axis": "at 54° to its shortest bond (to O)", "isotope": "55Mn", "quadrupole_coupling_size_MHz": 5.32, "highest_NQR_line_MHz": 1.59}, "P1": {"Vzz_1e21_V_per_m2": 4.37, "asymmetry": 0.09}, "P2": {"Vzz_1e21_V_per_m2": 4.21, "asymmetry": 0.07}, "O1": {"Vzz_1e21_V_per_m2": 10.9, "asymmetry": 0.43, "isotope": "17O", "quadrupole_coupling_size_MHz": 6.75, "highest_NQR_line_MHz": 1.96}, "O2": {"Vzz_1e21_V_per_m2": 11.7, "asymmetry": 0.37, "isotope": "17O", "quadrupole_coupling_size_MHz": 7.25, "highest_NQR_line_MHz": 2.12}, "O3": {"Vzz_1e21_V_per_m2": 11.0, "asymmetry": 0.47, "isotope": "17O", "quadrupole_coupling_size_MHz": 6.78, "highest_NQR_line_MHz": 1.96}, "O4": {"Vzz_1e21_V_per_m2": 14.9, "asymmetry": 0.18, "isotope": "17O", "quadrupole_coupling_size_MHz": 9.2, "highest_NQR_line_MHz": 2.74}, "O5": {"Vzz_1e21_V_per_m2": 12.1, "asymmetry": 0.36, "isotope": "17O", "quadrupole_coupling_size_MHz": 7.49, "highest_NQR_line_MHz": 2.19}, "O6": {"Vzz_1e21_V_per_m2": 11.5, "asymmetry": 0.53, "isotope": "17O", "quadrupole_coupling_size_MHz": 7.09, "highest_NQR_line_MHz": 2.03}, "O7": {"Vzz_1e21_V_per_m2": 11.3, "asymmetry": 0.52, "isotope": "17O", "quadrupole_coupling_size_MHz": 6.98, "highest_NQR_line_MHz": 2.0}}}, "ground_state": {"method": "r²SCAN+U", "program": "dft", "energy_above_hull_meV_per_atom": 9, "magnetic_order": "ferromagnetic", "kind_of_order_is_decided_in_this_method": false}, "notes_on_the_results": {"notes": ["By Löwdin's projections, Mn's d orbitals hold 4.85 electrons, and dxy + dx²−y² − (dxz + dyz)/2 − dz² is 0.00, with z along the axis of Vzz. These counts move charge from anions to cations, so they compare only between sites with like neighbours, and to about 0.03 electron. A positive imbalance makes Vzz more positive, but uneven p orbitals, which aren't counted, often outweigh it.", "The remaining notes are on the crystal's structure and ground state.", "The crystal lies 9 meV per atom above another structure of this formula, one from the Materials Project in space group P-1 too but with its atoms arranged differently.", "The magnetic order is undecided, since the lowest states are too close to rank with confidence.", "The gap depends on the order: in r²SCAN+U and on the same k-points, another state, with opposed spins and no net moment, has a gap that is 0.09 eV wider."]}, "run_times": {"this_property": ["r²SCAN+U single point with electric field gradients (20 atoms, 160 k-points, spin-polarised): 40 s on 16 vCPUs (AMD EPYC).", "r²SCAN+U single point (20 atoms, 160 k-points, spin-polarised): 45 s on 16 vCPUs (AMD EPYC).", "Together these used 23 vCPU-minutes."]}}